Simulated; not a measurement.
{"formula": "Y4NiBi", "space_group": "P2_1/m", "property": "plasma frequency and Fermi velocity", "method": {"name": "r²SCAN", "program": "The DFT code and BoltzTraP2 26.3.1", "known_error": "In our tests on 28 metals, its plasma frequencies missed the measured ones by 13% in the median and were mostly too high, most of all in the magnets Fe and FeSn, at 1.7 and 2.6 times the measured."}, "notes": ["BoltzTraP2 interpolated the bands from 1293 irreducible k-points. The sums over the Fermi surface are at 300 K, without spin–orbit coupling. The plasma frequency is Drude's, unscreened. All electrons are taken to have one mean free path λ, which isn't calculated. Correlations that make electrons heavier are left out.", "These are the figures of the magnetic order that is given, and can change much with that order.", "The remaining notes are on the crystal's structure and ground state.", "r²SCAN can give a metal moments that are too large, or that the real one lacks, and can choose the wrong order."], "values": {"plasma_frequency_eV": 1.8, "rms_fermi_velocity_1e5_m_per_s": 2.47, "resistivity_times_mean_free_path_1e-16_ohm_m2": 40.6, "lowest_plasma_frequency_eV": 1.6, "highest_plasma_frequency_eV": 2.01, "resistivity_times_mean_free_path_along_best_axis_1e-16_ohm_m2": 34.2, "resistivity_times_mean_free_path_along_worst_axis_1e-16_ohm_m2": 49.3, "spin_polarisation_of_current_percent": 16}, "structure": {"cell": {"a": 6.156, "b": 6.657, "c": 8.627, "beta": 109.71}, "sites": [["Y", "2e", 0.0542, 0.25, 0.4165], ["Y", "2e", 0.0993, 0.25, 0.8706], ["Y", "4f", 0.4864, -0.0006, 0.2976], ["Ni", "2e", 0.7504, 0.25, 0.5655], ["Bi", "2e", 0.7114, 0.25, 0.048]], "relaxed_in": "r²SCAN", "starting_structure": "a calculated one from the Alexandria database"}, "ground_state": {"method": "r²SCAN", "program": "dft", "energy_above_hull_meV_per_atom": 51, "magnetic_order": "ferromagnetic", "kind_of_order_is_decided_in_this_method": false}, "notes_on_the_results": {"notes": ["The plasma frequency is 2.01 eV at 2° from [10−1], 1.75 along b and 1.60 at 18° from [101], with a root mean square of 1.80.", "The resistivity times λ is 34.2 × 10⁻¹⁶ Ω m² at 4° from [10−1], 40.9 along b and 49.3 at 16° from [101], with a harmonic mean of 40.6.", "The mean plasma frequency is 1.37 eV for the majority spin and 1.16 eV for the minority spin, which add in squares. In these sums the two spins have 0.32 and 0.24 states per eV and atom, with root-mean-square velocities of 2.50 and 2.42 × 10⁵ m/s. With one relaxation time, the current's spin polarisation is 16%, in favour of the majority spin."]}, "run_times": {"this_property": ["r²SCAN single point with band energies, 8 runs (12 atoms, 270 k-points, spin-polarised): from 55 s (bands at 70 k-points) to 1.8 min (bands at 320 k-points) on 16 vCPUs (AMD EPYC), summing to 11 min.", "BoltzTraP2, band interpolation and Boltzmann transport, 4 runs (12 atoms): from 4 s (15 bands, 70 irreducible k-points) to 10 s (16 bands, 1,293 irreducible k-points) on 4 vCPUs (Intel Xeon), summing to 22 s.", "Together these used 2.9 vCPU-hours."]}}